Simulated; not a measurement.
{"formula": "Mg5AgIn2", "space_group": "Imm2", "property": "relaxed structure and formation energy", "method": {"name": "r²SCAN", "program": "dft", "known_error": "On alloys and other crystals with few anions or none in our tests, it missed measured formation enthalpies by 0.05 eV per atom and volumes by 1.5% on average. Its competing phases and elements may have used any of our builds. Put on one zero, their energies agreed within 0.13 meV per atom in nine of ten, but about one magnetic run in fifty ended in another state."}, "notes": ["DFT took every step of the relaxation. No distortion of lower symmetry was looked for, except any that an order of spins or orbitals brings, so the crystal may be unstable against one.", "The hull is built from a list of measured and predicted phases of these elements, in the same method. Most of those were relaxed by a learned potential and then loosely by DFT, which in a few left the potential's cell as it was.", "In our tests the cohesive energies of 22 transition metals missed by 0.4 eV per atom on average, and a compound carries its elements' errors in proportion.", "The states at the Fermi level are averaged over about 0.1 eV.", "A label such as Mg1 counts that element's sites, in the structure's order.", "The formation energy is relative to hcp Mg, fcc Ag and tetragonal In.", "Our list of phases has no other structure of this formula, so none was compared."], "caution": "Some of these results are doubtful; see the notes after them.", "structure": {"cell": {"a": 6.359, "b": 7.797, "c": 6.898}, "sites": [["Mg", "2a", 0, 0, 0], ["Mg", "8e", 0.2481, 0.2147, 0.3016], ["Ag", "2a", 0, 0, 0.5838], ["In", "2b", 0, 0.5, 0.0857], ["In", "2b", 0, 0.5, 0.5191]], "relaxed_in": "r²SCAN", "before_relaxation": {"source": "a calculated one from the Alexandria database", "space_group": "Imm2", "cell": {"a": 6.512, "b": 7.821, "c": 6.893}, "sites": [["Mg", "2a", 0, 0, 0], ["Mg", "8e", 0.247, 0.2174, 0.2991], ["Ag", "2a", 0, 0, 0.5788], ["In", "2b", 0, 0.5, 0.0789], ["In", "2b", 0, 0.5, 0.5207]]}}, "values": {"formation_energy_eV_per_atom": -0.1, "energy_above_hull_meV_per_atom": 50, "cohesive_energy_eV_per_atom": 2.13, "band_gap_eV": 0.0, "states_at_fermi_level_per_eV_per_atom": 0.3, "unenhanced_sommerfeld_coefficient_mJ_per_K2_per_mol_of_atoms": 0.7, "density_g_per_cm3": 4.46, "volume_Å3_per_atom": 21.37, "magnetic_order": "none", "dimensions_of_bonding": 3, "is_polar": true, "nearest_neighbours_Å": {"Mg–Ag": 2.87, "In–In": 2.99}, "neighbours": {"Mg1": "1 Ag at 2.87 Å, 8 Mg (4 at 3.06 and 4 at 3.10 Å) and 2 In at 3.18 Å", "Mg2": "2 Ag at 3.01 and 3.13 Å, 4 In (2 at 3.03 and 2 at 3.11 Å) and 7 Mg at 3.06 to 3.49 Å", "Ag": "9 Mg (1 at 2.87, 4 at 3.01 and 4 at 3.13 Å) and 2 In at 3.18 Å", "In1": "1 In at 2.99 Å, 8 Mg (4 at 3.03 and 4 at 3.11 Å) and 2 Ag at 3.18 Å", "In2": "1 In at 2.99 Å and 10 Mg (4 at 3.03, 4 at 3.11 and 2 at 3.18 Å)"}, "lowest_mixture_of_other_formulas": [{"formula": "Mg2In", "space_group": "P-62m", "share_of_atoms": 0.75, "formation_energy_eV_per_atom": -0.13, "structure_is_from": "the Materials Project"}, {"formula": "MgAg", "space_group": "Pm-3m", "share_of_atoms": 0.25, "formation_energy_eV_per_atom": -0.211, "structure_is_from": "the Materials Project"}], "energy_above_that_mixture_meV_per_atom": 50}, "notes_on_the_results": {"notes": ["Started from a learned potential's guess instead, DFT relaxes the crystal into another form, which isn't clearly lower.", "No moments survive from a start with parallel spins."]}, "run_times": {"relaxation_and_ground_state": ["The learned potential PET-MAD, first guess at the structure, which DFT may not use (8 atoms): 12 s on 4 vCPUs (AMD EPYC).", "r²SCAN single point, 10 runs (8 atoms): from 6 s (192 k-points, light settings) to 17 s (8×8×8 k-mesh) on 4 vCPUs (AMD EPYC), summing to 1.9 min.", "r²SCAN single point, 4 runs (16 atoms, 96 k-points, spin-polarised, light settings): 13 to 21 s each on 16 vCPUs (AMD EPYC), summing to 65 s.", "r²SCAN relaxation, 5 runs (8 atoms): from 7 s (6×6×6 k-mesh, 5 steps) to 29 s (8×8×8 k-mesh, 9 steps) on 16 vCPUs (AMD EPYC), summing to 74 s.", "r²SCAN relaxation (8 atoms, 96 k-points, 4 steps): 11 s on 4 vCPUs (AMD EPYC).", "r²SCAN single point with band energies (8 atoms, 288 k-points, bands at 244 k-points): 17 s on 16 vCPUs (AMD EPYC).", "Together these used 51 vCPU-minutes."]}}